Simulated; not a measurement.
{"formula": "Ti3PdZn2", "space_group": "Pmmm", "property": "relaxed structure and formation energy", "method": {"name": "r²SCAN", "program": "dft", "known_error": "On alloys and other crystals with few anions or none in our tests, it missed measured formation enthalpies by 0.05 eV per atom and volumes by 1.5% on average. Its competing phases and elements may have used any of our builds. Put on one zero, their energies agreed within 0.13 meV per atom in nine of ten, but about one magnetic run in fifty ended in another state."}, "notes": ["The hull is built from a list of measured and predicted phases of these elements, in the same method. Most of those were relaxed by a learned potential and then loosely by DFT, which in a few left the potential's cell as it was.", "In our tests the cohesive energies of 22 transition metals missed by 0.4 eV per atom on average, and a compound carries its elements' errors in proportion.", "The states at the Fermi level are averaged over about 0.1 eV.", "A label such as Ti1 counts that element's sites, in the structure's order.", "The formation energy is relative to ω-Ti (lower in r²SCAN than its usual form), fcc Pd (ferromagnetic in r²SCAN, unlike the real metal; the moments lower that metal by about 10 meV per Pd atom) and hcp Zn.", "r²SCAN can give a metal moments that are too large, or that the real one lacks, and can choose the wrong order."], "caution": "Some of these results are doubtful; see the notes after them.", "values": {"formation_energy_eV_per_atom": -0.35, "energy_above_hull_meV_per_atom": 26, "cohesive_energy_eV_per_atom": 3.87, "band_gap_eV": 0.0, "states_at_fermi_level_per_eV_per_atom": 0.63, "unenhanced_sommerfeld_coefficient_mJ_per_K2_per_mol_of_atoms": 1.48, "density_g_per_cm3": 6.85, "volume_Å3_per_atom": 15.39, "magnetic_order": "antiferromagnetic", "kind_of_order_is_decided_in_this_method": true, "net_moment_μB_per_formula_unit": 0.0, "dimensions_of_bonding": 3, "is_polar": false, "nearest_neighbours_Å": {"Ti–Zn": 2.78, "Ti–Pd": 2.79}, "neighbours": {"Ti1": "8 Zn at 2.79 Å and 4 Ti at 2.81 Å [cuboctahedron]", "Ti2": "4 Zn at 2.78 Å, 4 Pd at 2.79 Å and 4 Ti (3 at 2.81 and 1 at 2.83 Å) [cuboctahedron]", "Pd": "8 Ti at 2.79 Å, 2 Zn at 2.81 Å and 2 Pd at 2.81 Å [cuboctahedron]", "Zn": "8 Ti (4 at 2.78 and 4 at 2.79 Å), 1 Pd at 2.81 Å and 3 Zn (2 at 2.81 and 1 at 2.83 Å) [cuboctahedron]"}, "lowest_mixture_of_other_formulas": [{"formula": "TiZn", "space_group": "P4/mmm", "share_of_atoms": 0.5, "formation_energy_eV_per_atom": -0.263, "structure_is_by_analogy": true}, {"formula": "Ti2Pd", "space_group": "I4/mmm", "share_of_atoms": 0.25, "formation_energy_eV_per_atom": -0.453, "structure_is_from": "the Materials Project"}, {"formula": "TiPdZn", "space_group": "P6_3/mmc", "share_of_atoms": 0.25, "formation_energy_eV_per_atom": -0.524, "structure_is_by_analogy": true}], "energy_above_that_mixture_meV_per_atom": 26}, "structure": {"cell": {"a": 2.809, "b": 3.895, "c": 8.441}, "sites": [["Ti", "1a", 0, 0, 0], ["Ti", "2q", 0, 0, 0.3326], ["Pd", "1h", 0.5, 0.5, 0.5], ["Zn", "2t", 0.5, 0.5, 0.1675]], "relaxed_in": "r²SCAN", "before_relaxation": {"source": "a calculated one from the Alexandria database", "space_group": "P4/mmm", "cell": {"a": 3.186, "c": 9.275}, "sites": [["Ti", "1a", 0, 0, 0], ["Ti", "2g", 0, 0, 0.3312], ["Pd", "1d", 0.5, 0.5, 0.5], ["Zn", "2h", 0.5, 0.5, 0.165]]}}, "notes_on_the_results": {"notes": ["DFT reaches this structure both by itself and after a learned potential has taken the relaxation's first steps. No distortion of lower symmetry was looked for, except any that an order of spins or orbitals brings, so the crystal may be unstable against one.", "The crystal's relaxation began in space group P4/mmm with 6 atoms in the primitive cell, and didn't keep that symmetry.", "Another structure of this formula, one from OQMD in space group P4mm, lies 2 meV per atom below the crystal, which counts as a tie, and has nearly the same volume.", "Against the structure on which the magnetic orders were first compared, the lowest one's relaxation strains the crystal by up to 19.0%."]}, "run_times": {"relaxation_and_ground_state": ["The learned potential PET-MAD, first guess at the structure, which DFT may not use (6 atoms): 13 s on 4 vCPUs (AMD EPYC).", "r²SCAN single point, 9 runs (spin-polarised): from 49 s to 4.8 min (both of those: 12 atoms, 200 k-points, light settings) on 4 vCPUs (Intel Xeon), summing to 16 min.", "r²SCAN relaxation, 12 runs (spin-polarised): from 10 s (6 atoms, 384 k-points, 5 steps) to 53 s (12 atoms, 512 k-points, 4 steps) on 16 vCPUs (Intel Xeon), summing to 5.2 min.", "r²SCAN relaxation (6 atoms, 144 k-points, spin-polarised, 4 steps): 19 s on 4 vCPUs (Intel Xeon).", "r²SCAN single point, 33 runs: from 10 s (6 atoms, 324 k-points, spin-polarised, light settings) to 44 s (12 atoms, 192 k-points, spin-polarised, light settings) on 4 vCPUs (Intel Xeon), summing to 13 min.", "r²SCAN single point, 3 runs (12 atoms, spin-polarised): from 17 s (500 k-points) to 38 s (512 k-points) on 16 vCPUs (Intel Xeon), summing to 78 s.", "r²SCAN relaxation (6 atoms, 384 k-points, spin-polarised, 11 steps): 84 s on 16 vCPUs (Intel Xeon).", "r²SCAN single point with band energies (12 atoms, 512 k-points, bands at 238 k-points, spin-polarised): 21 s on 16 vCPUs (AMD EPYC).", "Together these used 4.2 vCPU-hours."]}}